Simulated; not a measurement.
{"formula": "CaEu2AsCl3", "space_group": "P4/mmm", "property": "relaxed structure and formation energy", "method": {"name": "r²SCAN+rVV10", "program": "dft"}, "notes": ["A learned potential took the relaxation's first steps, and DFT finished it. No distortion of lower symmetry was looked for, except any that an order of spins or orbitals brings, so the crystal may be unstable against one.", "The hull is built from a list of measured and predicted phases of these elements, in the same method. Most of those were relaxed by a learned potential and then loosely by DFT, which in a few left the potential's cell as it was.", "A label such as Cl1 counts that element's sites, in the structure's order.", "Our list of phases has no other structure of this formula, so none was compared.", "r²SCAN can make the volume of a compound of divalent Eu 5% too small."], "caution": "Some of these results are doubtful; see the notes after them.", "structure": {"cell": {"a": 5.888, "c": 5.803}, "sites": [["Ca", "1a", 0, 0, 0], ["Eu", "2e", 0, 0.5, 0.5], ["As", "1b", 0, 0, 0.5], ["Cl", "1d", 0.5, 0.5, 0.5], ["Cl", "2f", 0, 0.5, 0]], "relaxed_in": "r²SCAN+rVV10", "before_relaxation": {"source": "a calculated one from the Open Quantum Materials Database", "space_group": "P4/mmm", "cell": {"a": 5.917, "c": 5.781}, "sites": [["Ca", "1a", 0, 0, 0], ["Eu", "2e", 0, 0.5, 0.5], ["As", "1b", 0, 0, 0.5], ["Cl", "1d", 0.5, 0.5, 0.5], ["Cl", "2f", 0, 0.5, 0]]}}, "values": {"formation_energy_eV_per_atom": -2.324, "energy_above_hull_meV_per_atom": 28, "cohesive_energy_eV_per_atom": 4.33, "band_gap_eV": 0.0, "states_at_fermi_level_per_eV_per_atom": 0.06, "unenhanced_sommerfeld_coefficient_mJ_per_K2_per_mol_of_atoms": 0.14, "density_g_per_cm3": 4.34, "volume_Å3_per_atom": 28.74, "magnetic_order": "ferromagnetic", "kind_of_order_is_decided_in_this_method": false, "net_moment_μB_per_formula_unit": 14.0, "dimensions_of_bonding": 3, "is_polar": false, "nearest_neighbours_Å": {"Ca–As": 2.9, "Eu–Cl": 2.9}, "neighbours": {"Ca": "2 As at 2.90 Å and 4 Cl at 2.94 Å [CaAs₂Cl₄ octahedron]", "Eu": "4 Cl (2 at 2.90 and 2 at 2.94 Å) and 2 As at 2.94 Å [EuCl₄As₂ octahedron]", "As": "2 Ca at 2.90 Å and 4 Eu at 2.94 Å", "Cl1": "4 Eu at 2.94 Å", "Cl2": "2 Eu at 2.90 Å and 2 Ca at 2.94 Å"}, "lowest_mixture_of_other_formulas": [{"formula": "Eu2AsCl", "space_group": "C2/c", "share_of_atoms": 0.381, "formation_energy_eV_per_atom": -1.983, "structure_is_by_analogy": true}, {"formula": "Ca3AsCl3", "space_group": "Pm-3m", "share_of_atoms": 0.333, "formation_energy_eV_per_atom": -2.357, "structure_is_from": "the Materials Project"}, {"formula": "EuCl2", "space_group": "Pnma", "share_of_atoms": 0.286, "formation_energy_eV_per_atom": -2.838, "structure_is_from": "the Materials Project"}], "energy_above_that_mixture_meV_per_atom": 28}, "notes_on_the_results": {"notes": ["The states at the Fermi level are averaged over about 0.1 eV. Its bands overlap so little that this average may be what gives it most of them, so they and the Sommerfeld coefficient are only rough.", "Through its 2 As and 4 Cl, Ca shares edges with 8 Eu, and corners with 6 Ca (Ca–As/Cl–Ca 180°). Through its 2 As and 4 Cl, Eu shares edges with 4 Ca and 4 Eu, and corners with 6 Eu (Eu–Cl/As–Eu 180°).", "The formation energy is relative to fcc Ca, distorted bcc Eu (antiferromagnetic in r²SCAN+rVV10), grey As and Cl₂ molecules.", "The magnetic order is undecided, since the lowest states are too close to rank with confidence.", "It has no gap, as the valence and conduction bands overlap, by at least 0.08 eV. r²SCAN puts europium's filled 4f states too high, which often closes a gap, and then makes its magnetic order unreliable. In that functional the crystal's electrons nearly fill whole bands, so the real one may well be a semiconductor.", "r²SCAN+rVV10 can choose the wrong magnetic order in a metal."], "on_the_method": {"known_error": "On compounds with a large volume per atom in our tests, it missed measured formation enthalpies by 0.06 eV per atom and volumes by 1.7% on average. Its competing phases and elements may have used any of our builds. Put on one zero, their energies agreed within 0.13 meV per atom in nine of ten, but about one magnetic run in fifty ended in another state."}}, "run_times": {"relaxation_and_ground_state": ["The learned potential PET-OMat, first guess at the structure, which DFT may not use (7 atoms): 7 s on 4 vCPUs (AMD EPYC).", "r²SCAN+rVV10 single point, 9 runs (spin-polarised): from 17 s (7 atoms, 48 k-points) to 37 s (7 atoms, 256 k-points, light settings) on 4 vCPUs (Intel Xeon), summing to 4.2 min.", "r²SCAN+rVV10 single point, 7 runs (spin-polarised): from 15 s (14 atoms, 72 k-points, light settings) to 33 s (14 atoms, 216 k-points) on 16 vCPUs (Intel Xeon), summing to 2.5 min.", "r²SCAN+rVV10 relaxation (7 atoms, 200 k-points, spin-polarised, 4 steps): 12 s on 16 vCPUs (Intel Xeon).", "r²SCAN+rVV10 single point with band energies, 5 runs (7 atoms, 432 k-points, spin-polarised): from 11 s (bands at 27 k-points) to 22 s (bands at 357 k-points) on 16 vCPUs (Intel Xeon), summing to 84 s.", "Together these used 82 vCPU-minutes."]}}